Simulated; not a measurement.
{"fragment": "NH3", "formula": "H3N", "face": "NiSi₂(111)", "about": "Part of a network of reactions for the thermal atomic layer deposition of NiSi2 on itself. The slab was cut from the crystal at rev-vdW-DF2's lattice (a = 5.437 Å), and is 10.9 Å thick, with its lowest 50% of atoms held and Si outermost. In rev-vdW-DF2 it had the lowest surface energy of 18 endings of 9 low-index faces that aren't polar, each in its smallest cell, at chemical potentials midway between those of the film's equilibria with its two neighbouring solids. In rev-vdW-DF2's tests of this slab with Cl, CO and an adatom, a finer k-mesh than the energies' moved an energy of adsorption by up to 0.02 eV (2.5%), a wider cell (where the site was the same) by 0.009 eV (1.1%), and more held layers by 0.01 eV (1.2%), where the percentages are of those energies' mean size.", "method": "Plane-wave PAW DFT. rev-vdW-DF2 made the structures and vibrations, from starts that learned potentials proposed, and r²SCAN+rVV10, optB88-vdW and RPBE are single points on those structures. optB88-vdW is close kin to rev-vdW-DF2, so their agreement shows little, and RPBE has no dispersion, so it binds large fragments too weakly. A star marks what is adsorbed. Each fragment is alone in its cell on a clean face, where a film that grows is crowded and rough. Energies are electronic, with no zero-point energy unless they say so. The slab is Ni36Si72, with its lowest 54 atoms held, in a cell of 1.15 nm² by 25 Å, with a dipole correction. Its k-mesh is 2×2 shifted for structures and 3×3 shifted for energies, which are extrapolated from a Gaussian smearing of 0.2 eV. Each energy had a search for lower electronic states. rev-vdW-DF2's also tested for a magnet, and the other methods have spin only where it found one. Free molecules and solids were relaxed in rev-vdW-DF2 too, in cells and meshes of their own, and each method has one cutoff for them and the slab. Atoms count as bonded within 1.22 times the sum of their covalent radii plus 0.1 Å, and hollows of different stacking aren't told apart. Wavenumbers are with the slab held still, so by the reduced mass the stretch of a bond to one of its atoms is too low, by up to about half where that atom is much the lighter.", "search": "The learned potential PET-MAD relaxed 32 starts, which were made by docking it at random sites. It then tried 16 changes to the lowest. Another learned potential relaxed 96 more starts. DFT relaxed 2 of the proposed structures.", "known_errors": ["Against 9 binding energies of H, O and small molecules on Ru, Rh and Ir, derived from measurements, the mean absolute error was 0.33 eV (29% of the mean size) in rev-vdW-DF2, 0.49 (43%) in r²SCAN+rVV10, 0.33 (29%) in optB88-vdW and 0.29 (25%) in RPBE. In rev-vdW-DF2, all of them were too strong. RPBE's error is mostly that of NH₃ and two alkanes, which it binds too weakly or not at all. In rev-vdW-DF2, 7 differences between them of over 0.2 eV (0.61 on average) were 25% off, and 100% had the right sign. So rev-vdW-DF2 missed our pass mark (0.2 eV and 25%, with differences under 50% off and 85% right in sign). Trends between faces are barely tested. No measured case had a halogen, a precursor or a large ligand, or was on Mo or a compound.", "A random 75 early fragments were searched again, about three times as hard and from another seed. In rev-vdW-DF2 that found a state over 0.1 eV lower (3% of a mean formation energy) in 6 of them, by at most 0.8 eV. The larger ones among them had had about 50 to 65 starts on PET-MAD, where later ones have 112."], "adsorption_energy_eV": {"reaction": "NH3(g) → NH3*", "rev-vdW-DF2": -0.78, "r²SCAN+rVV10": -0.95, "optB88-vdW": -0.75, "RPBE": -0.38, "range": "0.57 eV, 80% of their mean size (0.20 eV without RPBE)", "signs": "agree"}, "desorption": {"about": "Whole, by detailed balance with an ideal gas, assuming that every collision sticks with no barrier, on 15 sites a nm². It may react sooner. The adsorbate's atoms vibrate harmonically on a rigid slab, with imaginary modes and those under 50 cm⁻¹ raised to that, which understates the entropy of what is loosely bound.", "°C": [200, 300, 400], "rev-vdW-DF2_zero_point_change_on_adsorbing_eV": 0.11, "free_energy_of_adsorption_at_10_Pa_eV": {"rev-vdW-DF2": [0.36, 0.57, 0.79], "r²SCAN+rVV10": [0.18, 0.4, 0.61], "optB88-vdW": [0.38, 0.6, 0.81], "RPBE": [0.75, 0.97, 1.18]}, "log10_rate_constant_per_s": {"rev-vdW-DF2": [8.1, 9.3, 10.1], "r²SCAN+rVV10": [6.2, 7.7, 8.8], "optB88-vdW": [8.3, 9.5, 10.3], "RPBE": [12.3, 12.8, 13.1], "range": [6.1, 5.1, 4.3], "range_without_RPBE": [2.1, 1.8, 1.5]}}, "in_rev-vdW-DF2": {"bonded": "N to 1 Si", "bonds_to_the_slab_Å": {"N1–Si(s)": [1.99]}, "own_bonds_Å": {"N1–H2": 1.03, "N1–H3": 1.03, "N1–H4": 1.03}, "bader_charge_e": 0.02, "bader_charges_e": {"N1": -1.21, "H2": 0.41, "H3": 0.41, "H4": 0.41}, "work_function_eV": {"clean": 4.74, "with_it": 3.77}, "largest_move_of_a_slab_atom_Å": 0.1, "wavenumbers_cm-1": "76 77 110 324 692 693 1238 1558 1560 3257 3380 3382", "structure_Å": "N1 0.00 0.00 1.89; H2 0.84 -0.48 2.25; H3 -0.84 -0.48 2.24; H4 0.00 0.97 2.24; Si(s) 0.01 -0.01 -0.10"}, "run_times": ["a search for a fragment's poses with the learned potential PET-MAD (112 atoms): 342 s on 16 vCPUs (AMD EPYC).", "relaxations with a learned potential, and not DFT (112 atoms): 13 s on one shared H100.", "rev-vdW-DF2 relaxation of a slab, 3 runs (108 to 112 atoms): 33 to 102 s each on 16 vCPUs (AMD EPYC).", "rev-vdW-DF2 single point on a slab, with a search for lower electronic states, 3 runs (108 to 112 atoms): 17 to 292 s each on 16 vCPUs (AMD EPYC).", "r²SCAN+rVV10 single point on a slab, with a search for lower electronic states, 2 runs (108 to 112 atoms): 141 to 154 s each on 16 vCPUs (AMD EPYC).", "optB88-vdW single point on a slab, with a search for lower electronic states, 2 runs (108 to 112 atoms): 29 to 61 s each on 16 vCPUs (AMD EPYC).", "RPBE single point on a slab, with a search for lower electronic states, 2 runs (108 to 112 atoms): 36 s each on 16 vCPUs (AMD EPYC).", "rev-vdW-DF2 force constants of an adsorbate by finite differences in the DFT code (112 atoms): 438 s on 16 vCPUs (AMD EPYC)."]}